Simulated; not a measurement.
{"formula": "Ag2CdSiO4", "space_group": "I-4", "property": "quasiparticle band gap", "method": {"name": "G₀W₀ from HSE06 with the DFT code's correction for the incomplete basis, without phonons or spin–orbit coupling, but for the values that name the coupling", "program": "The DFT code, with the basis correction from", "known_error": "In our tests on 27 compounds of Ag, G₀W₀ from HSE06 with the basis correction and the self-energy's diagonal alone missed 14 measured band gaps by 0.3 eV on average (by 11% in the median) and by 0.8 at worst, and was too wide in 13 and too narrow in 1. It lay from 0.01 eV above to 1.25 eV above the 13 measured optical gaps, which excitons can lower, and differed from them by 20% in the median. Spin–orbit coupling was included in 1 of those tests."}, "notes": ["For the gap with spin–orbit coupling, each band edge is moved as the coupling moves it in r²SCAN.", "Excitons absorb light below this gap: by some tens of meV in a covalent semiconductor, by up to several tenths of an eV in an oxide, and by 1 to 4 eV where molecular ions or separate groups, such as NO₂⁻ or VO₄³⁻, hold them.", "Coordinates of k are in the reciprocal axes of the conventional cell."], "values": {"band_gap_eV": 2.25, "gap_type": "indirect", "valence_top_at": "zone-boundary point k = (0, 0, 1)", "conduction_bottom_at": "Γ", "least_direct_gap_eV": 3.34, "least_direct_gap_at": "Γ", "numerical_error_eV": 0.28, "quasiparticle_weight_at_valence_top": 0.79, "quasiparticle_weight_at_conduction_bottom": 0.84, "gap_between_the_same_states_in_HSE06_eV": 1.24, "gap_between_the_same_states_with_bare_exchange_eV": 8.9, "band_gap_with_spin_orbit_eV": 2.24, "least_direct_gap_with_spin_orbit_eV": 3.3}, "structure": {"cell": {"a": 5.837, "c": 6.243}, "sites": [["Ag", "2a", 0, 0, 0], ["Ag", "2c", 0, 0.5, 0.25], ["Cd", "2b", 0, 0, 0.5], ["Si", "2d", 0, 0.5, 0.75], ["O", "8g", 0.1512, 0.3277, 0.5978]], "relaxed_in": "r²SCAN", "starting_structure": "a calculated one from the Alexandria database"}, "ground_state": {"method": "r²SCAN", "program": "dft", "energy_above_hull_meV_per_atom": 73, "band_gap_eV": 0.25, "magnetic_order": "none"}, "notes_on_the_results": {"notes": ["On 128 k-points, with the screening and the empty bands cut off at 100 eV, G₀W₀'s gap is an unconverged 1.56 eV between the final edge states. Extrapolating the mesh, from 64 and 128 points, changes that by −0.01 eV. The DFT code's own correction for the incomplete basis, taken from two further runs on that finer mesh, one without it and one with it and with the program's own choice of bands and screening cutoff, changes it by +0.70 eV. The numerical error is about ±0.28 eV, mostly from the basis. The basis's share of that error isn't measured for this crystal, but is taken as 40% of the correction, and at least 0.25 eV.", "The compact d levels of Ag and Cd converge very slowly with the basis in GW, so where they form a band edge, the gap rests on the DFT code's correction for that basis, and may be off by a few tenths of an eV. Its accuracy isn't established for Cd, where the error may be larger.", "Spin–orbit coupling changes r²SCAN's gap by under 0.02 eV.", "As is usual, this G₀W₀ takes only the self-energy's diagonal, and linearises the quasiparticle equation. The weights Z are from the runs without the basis correction.", "The DFT code gives the quasiparticle levels and their correction for the basis, and our own scripts extrapolate them in k-points and interpolate them onto a denser mesh of k-points."]}, "run_times": {"this_property": ["G₀W₀@HSE06 quasiparticle energies with their ground state, 2 runs (8 atoms, 284 bands, 100 eV screening cutoff): 28 s (4×4×4 k-mesh) and 57 s (128 k-points) on 16 vCPUs (AMD EPYC).", "r²SCAN single point with band energies (8 atoms, 6×6×6 k-mesh, bands at 23 k-points): 11 s on 4 vCPUs (Intel Xeon 6975P-C).", "G₀W₀@HSE06 quasiparticle energies without the basis correction, with their ground state (8 atoms, 128 k-points, 284 bands, 100 eV screening cutoff): 3.2 min on 4 vCPUs (Intel Xeon).", "G₀W₀@HSE06 quasiparticle energies with the basis correction, with their ground state (8 atoms, 128 k-points, 199 bands, 100 eV screening cutoff): 3.5 min on 4 vCPUs (Intel Xeon).", "r²SCAN+SOC single point with band energies (8 atoms, 192 k-points, with a search for the band edges over many further k-points): 15 s on 16 vCPUs (AMD EPYC).", "Together these used 55 vCPU-minutes."]}}